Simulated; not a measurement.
{"formula": "NiSO4", "space_group": "Pnma", "property": "orbital make-up of the electronic states", "method": {"name": "r²SCAN+U (U = 2.4 eV on Ni), with Löwdin's projections of the states", "program": "our DFT code", "known_error": "In our tests on eleven compounds of Cr to Ni, VASP's U, which acts on other orbitals than our DFT code's, gave the d states 1 to 9 points more of the valence edge, in one made the lowest empty state another band's, and moved the d states' centre up by up to 0.4 eV and the anion's p down by up to 0.6 in the five where those were compared, while another choice of orbitals often changes a share by 10 to 60% of itself."}, "notes": ["Our DFT code projects the states on free atoms' orbitals, made orthogonal by Löwdin's method, and our own script averages over energy, so counts and shares are approximate.", "A shell's centre is the mean energy of the middle 80% of its filled states, over all its element's atoms, and its marks are the means around their 10% and 90% points. Its count includes its share of the bonds, so a formally empty shell has one too.", "What a shell has below the lowest energy that is counted, as in the 2s bands of N, O and F, is left out, so its count can be short.", "Energies are from the valence-band top, and states are counted down to −12 eV. A shell may have gaps between its marks, so its centre is a mean and needn't be a level. Weight in a distant band can pull a mark far out, and the centre too.", "The U lowers the filled states of the shell that it acts on and raises the empty ones, so these figures depend on its size.", "The shares of the highest filled and the lowest empty state are means over any states that are degenerate with them. Those within 0.3 eV can differ, since a flatter band nearby can outweigh that state.", "The rest of the states lies in shells that aren't named, such as most elements' outer s, or in no orbital, as between the atoms. Most metals' empty p shells aren't projected on, so their neighbours' counts and shares take in part of that weight.", "The remaining notes are on the crystal's structure and ground state.", "In our tests on oxides of divalent Mn or Ni, the gap in r²SCAN with a U was mostly too narrow, by up to 1.8 eV.", "r²SCAN+U can choose the wrong magnetic order, or give one to a crystal that really has none."], "structure": {"cell": {"a": 8.58, "b": 6.508, "c": 4.735}, "sites": [["Ni", "4a", 0, 0, 0], ["S", "4c", 0.1782, 0.25, 0.4775], ["O", "4c", 0.1262, 0.25, 0.7787], ["O", "4c", 0.3537, 0.25, 0.4557], ["O", "8d", 0.1245, 0.0614, 0.3421]], "relaxed_in": "r²SCAN+U (U = 2.4 eV on Ni)", "starting_structure": "a guess, made by putting other elements into another crystal's structure, and relaxing or resizing it with learned potentials"}, "values": {"filled_shells": {"Ni 3d": {"electrons_per_atom": 8.2, "centre_eV": -2.55, "lower_mark_eV": -5.1, "upper_mark_eV": -0.9}, "S 3p": {"electrons_per_atom": 1.2, "centre_eV": -6.56, "lower_mark_eV": -7.6, "upper_mark_eV": -3.2}, "O 2p": {"electrons_per_atom": 4.9, "centre_eV": -3.35, "lower_mark_eV": -7.6, "upper_mark_eV": -0.6}}, "shares_within_0.3_eV_of_the_valence_band_top_percent": {"O 2p": 77, "Ni 3d": 21, "the rest": 1}, "shares_within_0.3_eV_of_the_conduction_band_bottom_percent": {"Ni 3d": 88, "O 2p": 7, "S 3p": 1, "the rest": 4}, "shares_of_the_highest_filled_state_percent": {"O 2p": 85, "Ni 3d": 13, "the rest": 1}, "shares_of_the_lowest_empty_state_percent": {"Ni 3d": 89, "O 2p": 5, "S 3p": 2, "the rest": 4}}, "ground_state": {"method": "r²SCAN+U", "program": "our DFT code", "energy_above_hull_meV_per_atom": 8, "magnetic_order": "antiferromagnetic"}, "notes_on_the_results": {"notes": ["The remaining notes are on the crystal's structure and ground state.", "The crystal lies 8 meV per atom above another structure of this formula, a measured one (COD 2310561) in space group Cmcm."]}, "run_times": {"this_property": ["Our DFT code, r²SCAN+U single point with density of states (24 atoms, 72 k-points, 756-point k-mesh for the density of states, spin-polarised): 2.6 min on 16 vCPUs (Intel Xeon)."]}}